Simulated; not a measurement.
{"formula": "Sr3Ga2(SeO3)6", "space_group": "R-3c", "property": "refractive index and optical absorption", "method": {"name": "r²SCAN by independent particles, moved to HSE06's gap, without excitons, local fields, phonons or spin–orbit coupling", "program": "dft", "known_error": "In our tests on 54 crystals with direct gaps over 1.2 eV, it missed the refractive index measured below the gap by 3% on average, while Abbe numbers were about a quarter too high, and absorption near the edge was often only half the measured."}, "notes": ["Local fields, which are strong in a molecule or a molecular ion, would lower the index most along its bonds, and can halve the birefringence.", "The remaining notes are on the crystal's structure and ground state.", "The gap in r²SCAN is typically 20 to 30% too narrow, by our tests."], "structure": {"cell": {"a": 8.781, "c": 38.931}, "sites": [["Sr", "18e", 0.4131, 0, 0.25], ["Ga", "6a", 0, 0, 0.25], ["Ga", "6b", 0, 0, 0], ["Se", "36f", 0.0007, 0.2833, 0.6953], ["O", "36f", 0.0335, 0.1918, 0.0313], ["O", "36f", 0.0607, 0.2376, 0.3874], ["O", "36f", 0.0939, 0.2114, 0.2199]], "relaxed_in": "r²SCAN", "starting_structure": "a guess, made by putting other elements into another crystal's structure, and relaxing or resizing it with learned potentials"}, "values": {"refractive_index_at_long_wavelengths": 1.82, "electronic_permittivity": 3.3, "refractive_index_at_589_nm": 1.84, "refractive_index_at_589_nm_by_polarisation": {"across c": 1.89, "along c": 1.75}, "birefringence_at_long_wavelengths": 0.129, "birefringence_at_589_nm": 0.139, "abbe_number": 40, "onset_of_direct_absorption_at_1_per_μm_eV": 5.5, "onset_above_band_gap_eV": 0.14, "onset_of_direct_absorption_at_10_per_μm_eV": 5.77, "direct_absorption_at_589_nm_per_μm": 0, "efficiency_of_an_ideal_solar_cell_0.5_μm_thick_by_direct_absorption_percent": 0.0}, "ground_state": {"method": "r²SCAN", "program": "dft", "energy_above_hull_meV_per_atom": 0, "magnetic_order": "none"}, "notes_on_the_results": {"notes": ["Every transition is moved up by 0.98 eV, which makes the least direct gap 5.44 eV, as in HSE06. The band gap in HSE06 is 5.36 eV, and without phonons nothing is absorbed between the two.", "The transition across r²SCAN's least direct gap, at Γ, is weak: its Kane energy 2|p|²/m is 0.04 eV, as a mean over polarisations (0.00 across c and 0.11 along c). That is summed over the 2 transitions within about 0.03 eV of the lowest. The first transition at that point whose mean Kane energy is 1 eV or more lies 0.28 eV higher.", "The polarisations' onsets lie close together: their spread, from where one reaches 1 per μm to where all do, is 0.05 eV.", "Up to 12 eV, the mean ε₂, smoothed by 0.1 eV, has peaks of 3.2 at 7.2 eV, 3.5 at 8.0 eV, 3.4 at 9.0 eV and 3.6 at 11.7 eV.", "The onsets share the error of HSE06's gap. In our tests on crystals other than halides to which it gave 4 to 6 eV, HSE06 missed 14 measured band gaps by 0.4 eV on average, nearly always too narrow, and 28 edges of absorption by as much, either way."]}, "run_times": {"this_property": ["HSE06 single point (58 atoms, 2×2×2 k-mesh): 21 s on 32 vCPUs (Intel Xeon).", "r²SCAN single point with independent-particle optics (58 atoms, 25 k-points, 470 bands, k·p interpolation between the k-points): 59 s on 16 vCPUs (AMD EPYC).", "r²SCAN single point with independent-particle optics (58 atoms, 25 k-points, 1 k-point for the optics, 132 empty bands): 37 s on 16 vCPUs (AMD EPYC).", "Together these used 37 vCPU-minutes."]}}